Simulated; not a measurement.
{"material": "amorphous Y₀.₇Ge₀.₃O₁.₆₅ on GaN", "family": "amorphous insulators on GaN and silicon carbide", "design": {"channel": "GaN", "host": "Y", "guest": "Ge", "share": 0.3, "nitrogen": 0}, "what": "one periodic stack of amorphous Y₀.₇Ge₀.₃O₁.₆₅ and GaN(0001), with two interfaces", "formula": "Ga120Y28Ge12H18N120O75", "method": "Quenched from the melt with the learned potential PET-MAD, and partly relaxed in r²SCAN with the channel's inner planes held. The barriers use this stack's line-up, HSE06 edges for the channel, and dielectric-dependent PBE0 edges for the vibrating glass. The channel is two mirrored halves, whose backs are capped with hydrogen and face each other across a gap.", "check_against_measurements": {"summary": "Barriers for holes were compared with 18 photoemission values from three groups, mostly of simple oxides on GaN. A change of insulator within one group's values was 0.63 eV off, against 1.03 eV for predicting no change, but among the metal oxides alone it was hardly better than predicting no change. Barriers for electrons failed the same check (1.6 eV off, no better than no change), and oxynitrides, the interface's own dipole and the other properties are unchecked.", "properties": {"barrier for holes": {"bar": "missed, with an error in a change of 0.63 eV, where 0.5 was allowed and predicting no change gives 1.03", "least_change_taken_as_resolved": "0.65 eV"}}, "failed": {"barrier for electrons": "an error in a change of 1.63 eV, against a bar of 0.50 and 1.60 for predicting no change"}}, "known_limit": "Against 12 measured cases on GaN and SiC, ten of this method's conduction edges were within about 0.8 eV, as often high as low. MgO's was about 3 eV too low, and that of an oxide of Al and Ti 1.5 eV too high. So a change in the barrier for electrons between insulators was no better than predicting none.", "caveats": ["By our own rule, a cell is partly crystallised if its cations' strongest Bragg peak is over half a perfect crystal's. Glassy ones have 0.15 to 0.4 of it, and some lie between.", "The hybrid's gaps of these glasses can miss those of real films by about 2 eV either way. Silica's is 9.9 eV against a measured 8.9 (Afanas'ev and Stesmans, 2000), and MgO's barriers on GaN are 2.3 eV for holes and 0.1 for electrons, against a measured 1.2 and 2.8 (Supardan and colleagues, 2019)."], "quench_ps": 13.8, "partly_crystallised": false, "strongest_bragg_peak_of_the_cations": 0.395, "barriers_ev": {"electrons": 1.669, "holes": 1.065}, "r2scan_gap_at_one_k_point_ev": 2.427, "largest_force_left_ev_angstrom": 0.067, "structure_from_learned_potential": {"lattice_angstrom": [[9.567, 5.524, 0.0], [-9.567, 5.524, 0.0], [0.0, 0.0, 46.404]], "sites_fractional": [["Ga", 0.0047, 0.504, 0.6029], ["Ga", 0.1658, 0.831, 0.6053], ["Ga", 0.002, 0.0001, 0.6067], ["Ga", 0.1663, 0.3343, 0.6027], ["Ga", 0.3364, 0.6685, 0.6041], ["Ga", 0.3351, 0.1674, 0.6015], ["Ga", 0.5024, 0.5033, 0.6066], ["Ga", 0.6682, 0.8322, 0.604], ["Ga", 0.4959, 0.0032, 0.6053], ["Ga", 0.6704, 0.3326, 0.6032], ["Ga", 0.8333, 0.6636, 0.6063], ["Ga", 0.8365, 0.1685, 0.6031], ["N", 0.1707, 0.6692, 0.5898], ["N", 0.3295, 0.9976, 0.5902], ["N", 0.1649, 0.1658, 0.5904], ["N", 0.3349, 0.5002, 0.5909], ["N", 0.5015, 0.837, 0.5912], ["N", 0.5038, 0.3369, 0.591], ["N", 0.6697, 0.6659, 0.5911], ["N", 0.838, 0.0005, 0.5911], ["N", 0.6671, 0.1651, 0.5901], ["N", 0.8361, 0.5017, 0.5906], ["N", 0.998, 0.8324, 0.5926], ["N", 0.0016, 0.3358, 0.5899], ["Ga", 0.1676, 0.6674, 0.5483], ["Ga", 0.3328, 0.9988, 0.5484], ["Ga", 0.1654, 0.1658, 0.5484], ["Ga", 0.3342, 0.5003, 0.5488], ["Ga", 0.5003, 0.8342, 0.549], ["Ga", 0.501, 0.3349, 0.5487], ["Ga", 0.6672, 0.6662, 0.5491], ["Ga", 0.8344, 0.9998, 0.5489], ["Ga", 0.6663, 0.166, 0.5484], ["Ga", 0.8338, 0.5009, 0.5486], ["Ga", 0.9995, 0.8332, 0.5496], ["Ga", 0.0001, 0.3337, 0.548], ["N", 0.0, 0.5, 0.5349], ["N", 0.1667, 0.8333, 0.5349], ["N", 0.0, 0.0, 0.5349], ["N", 0.1667, 0.3333, 0.5349], ["N", 0.3333, 0.6667, 0.5349], ["N", 0.3333, 0.1667, 0.5349], ["N", 0.5, 0.5, 0.5349], ["N", 0.6667, 0.8333, 0.5349], ["N", 0.5, 0.0, 0.5349], ["N", 0.6667, 0.3333, 0.5349], ["N", 0.8333, 0.6667, 0.5349], ["N", 0.8333, 0.1667, 0.5349], ["Ga", 0.0, 0.5, 0.4927], ["Ga", 0.1667, 0.8333, 0.4927], ["Ga", 0.0, 0.0, 0.4927], ["Ga", 0.1667, 0.3333, 0.4927], ["Ga", 0.3333, 0.6667, 0.4927], ["Ga", 0.3333, 0.1667, 0.4927], ["Ga", 0.5, 0.5, 0.4927], ["Ga", 0.6667, 0.8333, 0.4927], ["Ga", 0.5, 0.0, 0.4927], ["Ga", 0.6667, 0.3333, 0.4927], ["Ga", 0.8333, 0.6667, 0.4927], ["Ga", 0.8333, 0.1667, 0.4927], ["N", 0.1667, 0.6667, 0.4789], ["N", 0.3333, 1.0, 0.4789], ["N", 0.1667, 0.1667, 0.4789], ["N", 0.3333, 0.5, 0.4789], ["N", 0.5, 0.8333, 0.4789], ["N", 0.5, 0.3333, 0.4789], ["N", 0.6667, 0.6667, 0.4789], ["N", 0.8333, 1.0, 0.4789], ["N", 0.6667, 0.1667, 0.4789], ["N", 0.8333, 0.5, 0.4789], ["N", 0.0, 0.8333, 0.4789], ["N", 1.0, 0.3333, 0.4789], ["Ga", 0.1667, 0.6667, 0.4367], ["Ga", 0.3333, 1.0, 0.4367], ["Ga", 0.1667, 0.1667, 0.4367], ["Ga", 0.3333, 0.5, 0.4367], ["Ga", 0.5, 0.8333, 0.4367], ["Ga", 0.5, 0.3333, 0.4367], ["Ga", 0.6667, 0.6667, 0.4367], ["Ga", 0.8333, 1.0, 0.4367], ["Ga", 0.6667, 0.1667, 0.4367], ["Ga", 0.8333, 0.5, 0.4367], ["Ga", 0.0, 0.8333, 0.4367], ["Ga", 1.0, 0.3333, 0.4367], ["N", 0.0, 0.5, 0.4229], ["N", 0.1667, 0.8333, 0.4229], ["N", 0.0, 0.0, 0.4229], ["N", 0.1667, 0.3333, 0.4229], ["N", 0.3333, 0.6667, 0.4229], ["N", 0.3333, 0.1667, 0.4229], ["N", 0.5, 0.5, 0.4229], ["N", 0.6667, 0.8333, 0.4229], ["N", 0.5, 0.0, 0.4229], ["N", 0.6667, 0.3333, 0.4229], ["N", 0.8333, 0.6667, 0.4229], ["N", 0.8333, 0.1667, 0.4229], ["Ga", 0.0, 0.5, 0.3808], ["Ga", 0.1667, 0.8333, 0.3808], ["Ga", 0.0, 0.0, 0.3808], ["Ga", 0.1667, 0.3333, 0.3808], ["Ga", 0.3333, 0.6667, 0.3808], ["Ga", 0.3333, 0.1667, 0.3808], ["Ga", 0.5, 0.5, 0.3808], ["Ga", 0.6667, 0.8333, 0.3808], ["Ga", 0.5, 0.0, 0.3808], ["Ga", 0.6667, 0.3333, 0.3808], ["Ga", 0.8333, 0.6667, 0.3808], ["Ga", 0.8333, 0.1667, 0.3808], ["N", 0.1667, 0.6667, 0.367], ["N", 0.3333, 1.0, 0.367], ["N", 0.1667, 0.1667, 0.367], ["N", 0.3333, 0.5, 0.367], ["N", 0.5, 0.8333, 0.367], ["N", 0.5, 0.3333, 0.367], ["N", 0.6667, 0.6667, 0.367], ["N", 0.8333, 1.0, 0.367], ["N", 0.6667, 0.1667, 0.367], ["N", 0.8333, 0.5, 0.367], ["N", 0.0, 0.8333, 0.367], ["N", 1.0, 0.3333, 0.367], ["H", 0.3333, 1.0, 0.345], ["H", 0.1667, 0.1667, 0.345], ["H", 0.3333, 0.5, 0.345], ["H", 0.5, 0.8333, 0.345], ["H", 0.6667, 0.6667, 0.345], ["H", 0.6667, 0.1667, 0.345], ["H", 0.8333, 0.5, 0.345], ["H", 0.0, 0.8333, 0.345], ["H", 1.0, 0.3333, 0.345], ["Ga", 0.0015, 0.5015, 0.9992], ["Ga", 0.164, 0.8305, 0.9968], ["Ga", 0.999, 0.9997, 0.0074], ["Ga", 0.1678, 0.3366, 0.9994], ["Ga", 0.3309, 0.6678, 0.0012], ["Ga", 0.3382, 0.1674, 0.9994], ["Ga", 0.4978, 0.5046, 0.9995], ["Ga", 0.6683, 0.8371, 0.001], ["Ga", 0.494, 0.9945, 0.9999], ["Ga", 0.6692, 0.3354, 0.0007], ["Ga", 0.8277, 0.6614, 1.0], ["Ga", 0.837, 0.1741, 0.9984], ["N", 0.1649, 0.6697, 0.0139], ["N", 0.328, 0.9978, 0.0131], ["N", 0.1697, 0.1673, 0.0127], ["N", 0.3322, 0.5005, 0.0145], ["N", 0.5001, 0.8327, 0.0146], ["N", 0.4999, 0.337, 0.013], ["N", 0.6653, 0.6681, 0.014], ["N", 0.8356, 0.0066, 0.0145], ["N", 0.6648, 0.1645, 0.0131], ["N", 0.8344, 0.4999, 0.0144], ["N", 0.9978, 0.831, 0.0131], ["N", 0.0018, 0.3351, 0.0138], ["Ga", 0.1662, 0.667, 0.0557], ["Ga", 0.3322, 0.999, 0.0554], ["Ga", 0.1692, 0.1689, 0.0563], ["Ga", 0.3336, 0.5004, 0.056], ["Ga", 0.4997, 0.8332, 0.0562], ["Ga", 0.5004, 0.3344, 0.0556], ["Ga", 0.6663, 0.6665, 0.0559], ["Ga", 0.832, 0.0013, 0.0568], ["Ga", 0.6665, 0.1661, 0.0554], ["Ga", 0.8339, 0.4997, 0.056], ["Ga", 0.0003, 0.831, 0.0562], ["Ga", 0.0001, 0.3338, 0.0556], ["N", 0.0, 0.5, 0.0698], ["N", 0.1667, 0.8333, 0.0698], ["N", 0.0, 0.0, 0.0698], ["N", 0.1667, 0.3333, 0.0698], ["N", 0.3333, 0.6667, 0.0698], ["N", 0.3333, 0.1667, 0.0698], ["N", 0.5, 0.5, 0.0698], ["N", 0.6667, 0.8333, 0.0698], ["N", 0.5, 0.0, 0.0698], ["N", 0.6667, 0.3333, 0.0698], ["N", 0.8333, 0.6667, 0.0698], ["N", 0.8333, 0.1667, 0.0698], ["Ga", 0.0, 0.5, 0.1119], ["Ga", 0.1667, 0.8333, 0.1119], ["Ga", 0.0, 0.0, 0.1119], ["Ga", 0.1667, 0.3333, 0.1119], ["Ga", 0.3333, 0.6667, 0.1119], ["Ga", 0.3333, 0.1667, 0.1119], ["Ga", 0.5, 0.5, 0.1119], ["Ga", 0.6667, 0.8333, 0.1119], ["Ga", 0.5, 0.0, 0.1119], ["Ga", 0.6667, 0.3333, 0.1119], ["Ga", 0.8333, 0.6667, 0.1119], ["Ga", 0.8333, 0.1667, 0.1119], ["N", 0.1667, 0.6667, 0.1257], ["N", 0.3333, 1.0, 0.1257], ["N", 0.1667, 0.1667, 0.1257], ["N", 0.3333, 0.5, 0.1257], ["N", 0.5, 0.8333, 0.1257], ["N", 0.5, 0.3333, 0.1257], ["N", 0.6667, 0.6667, 0.1257], ["N", 0.8333, 1.0, 0.1257], ["N", 0.6667, 0.1667, 0.1257], ["N", 0.8333, 0.5, 0.1257], ["N", 0.0, 0.8333, 0.1257], ["N", 1.0, 0.3333, 0.1257], ["Ga", 0.1667, 0.6667, 0.1679], ["Ga", 0.3333, 1.0, 0.1679], ["Ga", 0.1667, 0.1667, 0.1679], ["Ga", 0.3333, 0.5, 0.1679], ["Ga", 0.5, 0.8333, 0.1679], ["Ga", 0.5, 0.3333, 0.1679], ["Ga", 0.6667, 0.6667, 0.1679], ["Ga", 0.8333, 1.0, 0.1679], ["Ga", 0.6667, 0.1667, 0.1679], ["Ga", 0.8333, 0.5, 0.1679], ["Ga", 0.0, 0.8333, 0.1679], ["Ga", 1.0, 0.3333, 0.1679], ["N", 0.0, 0.5, 0.1817], ["N", 0.1667, 0.8333, 0.1817], ["N", 0.0, 0.0, 0.1817], ["N", 0.1667, 0.3333, 0.1817], ["N", 0.3333, 0.6667, 0.1817], ["N", 0.3333, 0.1667, 0.1817], ["N", 0.5, 0.5, 0.1817], ["N", 0.6667, 0.8333, 0.1817], ["N", 0.5, 0.0, 0.1817], ["N", 0.6667, 0.3333, 0.1817], ["N", 0.8333, 0.6667, 0.1817], ["N", 0.8333, 0.1667, 0.1817], ["Ga", 0.0, 0.5, 0.2239], ["Ga", 0.1667, 0.8333, 0.2239], ["Ga", 0.0, 0.0, 0.2239], ["Ga", 0.1667, 0.3333, 0.2239], ["Ga", 0.3333, 0.6667, 0.2239], ["Ga", 0.3333, 0.1667, 0.2239], ["Ga", 0.5, 0.5, 0.2239], ["Ga", 0.6667, 0.8333, 0.2239], ["Ga", 0.5, 0.0, 0.2239], ["Ga", 0.6667, 0.3333, 0.2239], ["Ga", 0.8333, 0.6667, 0.2239], ["Ga", 0.8333, 0.1667, 0.2239], ["N", 0.1667, 0.6667, 0.2377], ["N", 0.3333, 1.0, 0.2377], ["N", 0.1667, 0.1667, 0.2377], ["N", 0.3333, 0.5, 0.2377], ["N", 0.5, 0.8333, 0.2377], ["N", 0.5, 0.3333, 0.2377], ["N", 0.6667, 0.6667, 0.2377], ["N", 0.8333, 1.0, 0.2377], ["N", 0.6667, 0.1667, 0.2377], ["N", 0.8333, 0.5, 0.2377], ["N", 0.0, 0.8333, 0.2377], ["N", 1.0, 0.3333, 0.2377], ["H", 0.3333, 1.0, 0.2596], ["H", 0.1667, 0.1667, 0.2596], ["H", 0.3333, 0.5, 0.2596], ["H", 0.5, 0.8333, 0.2596], ["H", 0.6667, 0.6667, 0.2596], ["H", 0.6667, 0.1667, 0.2596], ["H", 0.8333, 0.5, 0.2596], ["H", 0.0, 0.8333, 0.2596], ["H", 1.0, 0.3333, 0.2596], ["O", 0.9156, 0.3658, 0.8184], ["O", 0.845, 0.1871, 0.9586], ["O", 0.4663, 0.2734, 0.7276], ["Y", 0.2879, 0.1874, 0.8026], ["Ge", 0.7106, 0.9981, 0.8649], ["Y", 0.2566, 0.2577, 0.9241], ["O", 0.9973, 0.2135, 0.7111], ["O", 0.9734, 0.1647, 0.7665], ["Y", 0.7011, 0.3548, 0.7302], ["O", 0.6888, 0.331, 0.643], ["O", 0.0171, 0.7177, 0.7305], ["O", 0.6607, 0.9254, 0.7567], ["Ge", 0.8591, 0.7072, 0.7391], ["Ge", 0.8605, 0.4279, 0.7887], ["O", 0.8858, 0.0527, 0.8556], ["O", 0.5401, 0.1346, 0.9173], ["O", 0.8238, 0.6401, 0.6477], ["Y", 0.5284, 0.9315, 0.726], ["O", 0.1568, 0.811, 0.7977], ["O", 0.3612, 0.1746, 0.9582], ["O", 0.6579, 0.1273, 0.8626], ["O", 0.2255, 0.0609, 0.9016], ["O", 0.2104, 0.7518, 0.693], ["O", 0.2494, 0.2468, 0.7531], ["Y", 0.3975, 0.6712, 0.8771], ["O", 0.8507, 0.7896, 0.7061], ["O", 0.6991, 0.8696, 0.9624], ["Ge", 0.5291, 0.2617, 0.9396], ["Ge", 0.7772, 0.4793, 0.6655], ["Ge", 0.3212, 0.5215, 0.8189], ["O", 0.5033, 0.529, 0.6453], ["O", 0.0411, 0.0134, 0.6486], ["O", 0.3179, 0.0291, 0.7022], ["Y", 0.3125, 0.9427, 0.9262], ["O", 0.3129, 0.6598, 0.9619], ["O", 0.2647, 0.474, 0.912], ["Y", 0.621, 0.5243, 0.8227], ["Y", 0.8613, 0.9823, 0.7334], ["Ge", 0.1846, 0.1769, 0.6575], ["O", 0.2012, 0.3444, 0.8129], ["O", 0.0464, 0.179, 0.9103], ["O", 0.182, 0.3418, 0.9604], ["Y", 0.61, 0.8342, 0.8009], ["Y", 0.9562, 0.8135, 0.8092], ["Ge", 0.1752, 0.6586, 0.6604], ["O", 0.7395, 0.0543, 0.8112], ["O", 0.434, 0.61, 0.7893], ["O", 0.1595, 0.5119, 0.6873], ["O", 0.491, 0.5269, 0.9591], ["O", 0.7316, 0.9517, 0.9009], ["O", 0.3288, 0.1749, 0.6411], ["O", 0.1438, 0.8221, 0.9569], ["Y", 0.9678, 0.6452, 0.9327], ["Y", 0.4841, 0.1991, 0.6764], ["O", 0.4782, 0.3821, 0.792], ["O", 0.4728, 0.9719, 0.9611], ["Y", 0.1339, 0.6018, 0.7303], ["O", 0.3214, 0.6588, 0.6442], ["O", 0.6304, 0.1423, 0.7023], ["O", 0.0736, 0.0423, 0.8168], ["O", 0.6371, 0.4426, 0.6883], ["Y", 0.6644, 0.0213, 0.9379], ["Y", 0.2589, 0.8411, 0.8429], ["O", 0.1005, 0.0237, 0.7225], ["Y", 0.3366, 0.485, 0.6756], ["Y", 0.9961, 0.9893, 0.8881], ["Y", 0.9694, 0.3281, 0.6746], ["Ge", 0.3747, 0.5732, 0.9413], ["O", 0.4922, 0.3454, 0.9114], ["O", 0.7363, 0.7468, 0.8179], ["O", 0.6744, 0.8396, 0.643], ["O", 0.5049, 0.7005, 0.9179], ["Y", 0.6102, 0.1414, 0.814], ["Y", 0.9685, 0.1758, 0.8147], ["O", 0.4376, 0.5285, 0.8466], ["O", 0.4869, 0.5939, 0.7083], ["O", 0.1558, 0.3128, 0.6437], ["O", 0.9344, 0.4561, 0.7544], ["Y", 0.0943, 0.8668, 0.6911], ["O", 0.0193, 0.5129, 0.6428], ["O", 0.3174, 0.8226, 0.8881], ["O", 0.1496, 0.7975, 0.6443], ["O", 0.8126, 0.6496, 0.961], ["O", 0.8489, 0.1725, 0.6426], ["O", 0.8478, 0.5649, 0.8054], ["O", 0.7052, 0.5502, 0.7457], ["O", 0.2144, 0.4549, 0.7433], ["Y", 0.5231, 0.2223, 0.8745], ["O", 0.3207, 0.7983, 0.7484], ["O", 0.6738, 0.9021, 0.6995], ["O", 0.5657, 0.8447, 0.8509], ["O", 0.895, 0.7837, 0.9085], ["O", 0.2578, 0.6264, 0.8363], ["Ge", 0.2859, 0.1261, 0.7303], ["O", 0.8804, 0.8336, 0.7643], ["Y", 0.6646, 0.6971, 0.6776], ["Y", 0.0186, 0.3545, 0.9303], ["Ge", 0.3033, 0.8928, 0.7764], ["O", 0.9592, 0.4858, 0.8996], ["O", 0.2743, 0.2616, 0.6888], ["Y", 0.7058, 0.7257, 0.9327], ["O", 0.4964, 0.0321, 0.6443], ["O", 0.319, 0.055, 0.7653], ["O", 0.3989, 0.1142, 0.8356], ["O", 0.8743, 0.4491, 0.6924], ["O", 0.4409, 0.9266, 0.8008], ["O", 0.9997, 0.5007, 0.9602], ["O", 0.6823, 0.4082, 0.8533], ["Ge", 0.1053, 0.275, 0.7428], ["Y", 0.9165, 0.5149, 0.8546], ["O", 0.6915, 0.2902, 0.7781], ["Y", 0.4519, 0.4705, 0.7503], ["Y", 0.6644, 0.0141, 0.6626], ["O", 0.0355, 0.7465, 0.8504], ["O", 0.673, 0.3449, 0.9609]]}, "structure_after_r2scan": {"lattice_angstrom": [[9.567, 5.524, 0.0], [-9.567, 5.524, 0.0], [0.0, 0.0, 46.404]], "sites_fractional": [["Ga", 0.0037, 0.5014, 0.6034], ["Ga", 0.1649, 0.8286, 0.6057], ["Ga", 0.0017, 0.9977, 0.6067], ["Ga", 0.1655, 0.3321, 0.603], ["Ga", 0.3355, 0.6664, 0.6047], ["Ga", 0.3352, 0.1663, 0.6018], ["Ga", 0.5016, 0.5018, 0.607], ["Ga", 0.6682, 0.8305, 0.6048], ["Ga", 0.4955, 0.0014, 0.6056], ["Ga", 0.6694, 0.3304, 0.6035], ["Ga", 0.8322, 0.6609, 0.607], ["Ga", 0.8354, 0.1663, 0.6039], ["N", 0.1698, 0.6668, 0.59], ["N", 0.329, 0.996, 0.5906], ["N", 0.1648, 0.1641, 0.5905], ["N", 0.3341, 0.4986, 0.5911], ["N", 0.5012, 0.8348, 0.5917], ["N", 0.5035, 0.3357, 0.5911], ["N", 0.6694, 0.6643, 0.5915], ["N", 0.8376, 0.999, 0.5914], ["N", 0.6666, 0.1633, 0.5903], ["N", 0.8355, 0.4999, 0.591], ["N", 0.9971, 0.8298, 0.5928], ["N", 0.0004, 0.3333, 0.5902], ["Ga", 0.1676, 0.6671, 0.5486], ["Ga", 0.3328, 0.9986, 0.5486], ["Ga", 0.1655, 0.1657, 0.5485], ["Ga", 0.3341, 0.5003, 0.549], ["Ga", 0.5002, 0.8339, 0.5493], ["Ga", 0.5011, 0.335, 0.5489], ["Ga", 0.6673, 0.6661, 0.5494], ["Ga", 0.8343, 0.9997, 0.5492], ["Ga", 0.6664, 0.1658, 0.5486], ["Ga", 0.8337, 0.5007, 0.5488], ["Ga", 0.9992, 0.8327, 0.5497], ["Ga", 0.9999, 0.3334, 0.5483], ["N", 0.0, 0.5, 0.5349], ["N", 0.1667, 0.8333, 0.5349], ["N", 0.0, 0.0, 0.5349], ["N", 0.1667, 0.3333, 0.5349], ["N", 0.3333, 0.6667, 0.5349], ["N", 0.3333, 0.1667, 0.5349], ["N", 0.5, 0.5, 0.5349], ["N", 0.6667, 0.8333, 0.5349], ["N", 0.5, 0.0, 0.5349], ["N", 0.6667, 0.3333, 0.5349], ["N", 0.8333, 0.6667, 0.5349], ["N", 0.8333, 0.1667, 0.5349], ["Ga", 0.0, 0.5, 0.4927], ["Ga", 0.1667, 0.8333, 0.4927], ["Ga", 0.0, 0.0, 0.4927], ["Ga", 0.1667, 0.3333, 0.4927], ["Ga", 0.3333, 0.6667, 0.4927], ["Ga", 0.3333, 0.1667, 0.4927], ["Ga", 0.5, 0.5, 0.4927], ["Ga", 0.6667, 0.8333, 0.4927], ["Ga", 0.5, 0.0, 0.4927], ["Ga", 0.6667, 0.3333, 0.4927], ["Ga", 0.8333, 0.6667, 0.4927], ["Ga", 0.8333, 0.1667, 0.4927], ["N", 0.1667, 0.6667, 0.4789], ["N", 0.3333, 1.0, 0.4789], ["N", 0.1667, 0.1667, 0.4789], ["N", 0.3333, 0.5, 0.4789], ["N", 0.5, 0.8333, 0.4789], ["N", 0.5, 0.3333, 0.4789], ["N", 0.6667, 0.6667, 0.4789], ["N", 0.8333, 1.0, 0.4789], ["N", 0.6667, 0.1667, 0.4789], ["N", 0.8333, 0.5, 0.4789], ["N", 0.0, 0.8333, 0.4789], ["N", 1.0, 0.3333, 0.4789], ["Ga", 0.1667, 0.6667, 0.4367], ["Ga", 0.3333, 1.0, 0.4367], ["Ga", 0.1667, 0.1667, 0.4367], ["Ga", 0.3333, 0.5, 0.4367], ["Ga", 0.5, 0.8333, 0.4367], ["Ga", 0.5, 0.3333, 0.4367], ["Ga", 0.6667, 0.6667, 0.4367], ["Ga", 0.8333, 1.0, 0.4367], ["Ga", 0.6667, 0.1667, 0.4367], ["Ga", 0.8333, 0.5, 0.4367], ["Ga", 0.0, 0.8333, 0.4367], ["Ga", 1.0, 0.3333, 0.4367], ["N", 0.0, 0.5, 0.4229], ["N", 0.1667, 0.8333, 0.4229], ["N", 0.0, 0.0, 0.4229], ["N", 0.1667, 0.3333, 0.4229], ["N", 0.3333, 0.6667, 0.4229], ["N", 0.3333, 0.1667, 0.4229], ["N", 0.5, 0.5, 0.4229], ["N", 0.6667, 0.8333, 0.4229], ["N", 0.5, 0.0, 0.4229], ["N", 0.6667, 0.3333, 0.4229], ["N", 0.8333, 0.6667, 0.4229], ["N", 0.8333, 0.1667, 0.4229], ["Ga", 0.0, 0.5, 0.3808], ["Ga", 0.1667, 0.8333, 0.3808], ["Ga", 0.0, 0.0, 0.3808], ["Ga", 0.1667, 0.3333, 0.3808], ["Ga", 0.3333, 0.6667, 0.3808], ["Ga", 0.3333, 0.1667, 0.3808], ["Ga", 0.5, 0.5, 0.3808], ["Ga", 0.6667, 0.8333, 0.3808], ["Ga", 0.5, 0.0, 0.3808], ["Ga", 0.6667, 0.3333, 0.3808], ["Ga", 0.8333, 0.6667, 0.3808], ["Ga", 0.8333, 0.1667, 0.3808], ["N", 0.1667, 0.6667, 0.367], ["N", 0.3333, 1.0, 0.367], ["N", 0.1667, 0.1667, 0.367], ["N", 0.3333, 0.5, 0.367], ["N", 0.5, 0.8333, 0.367], ["N", 0.5, 0.3333, 0.367], ["N", 0.6667, 0.6667, 0.367], ["N", 0.8333, 1.0, 0.367], ["N", 0.6667, 0.1667, 0.367], ["N", 0.8333, 0.5, 0.367], ["N", 0.0, 0.8333, 0.367], ["N", 1.0, 0.3333, 0.367], ["H", 0.3333, 1.0, 0.345], ["H", 0.1667, 0.1667, 0.345], ["H", 0.3333, 0.5, 0.345], ["H", 0.5, 0.8333, 0.345], ["H", 0.6667, 0.6667, 0.345], ["H", 0.6667, 0.1667, 0.345], ["H", 0.8333, 0.5, 0.345], ["H", 0.0, 0.8333, 0.345], ["H", 1.0, 0.3333, 0.345], ["Ga", 0.0025, 0.5035, 0.9984], ["Ga", 0.1645, 0.832, 0.9967], ["Ga", 0.0001, 0.001, 0.007], ["Ga", 0.1655, 0.3346, 0.9993], ["Ga", 0.3337, 0.6682, 0.0004], ["Ga", 0.3381, 0.1677, 0.9995], ["Ga", 0.494, 0.4994, 0.0001], ["Ga", 0.6673, 0.8389, 0.0003], ["Ga", 0.4926, 0.9945, 0.0004], ["Ga", 0.669, 0.3361, 0.0006], ["Ga", 0.8263, 0.6645, 0.9977], ["Ga", 0.839, 0.176, 0.9985], ["N", 0.1677, 0.6709, 0.0132], ["N", 0.3273, 0.9982, 0.0134], ["N", 0.1706, 0.1676, 0.0133], ["N", 0.3297, 0.4995, 0.0145], ["N", 0.5002, 0.8335, 0.0148], ["N", 0.5002, 0.3352, 0.0137], ["N", 0.6631, 0.6677, 0.013], ["N", 0.8363, 0.0073, 0.0143], ["N", 0.6653, 0.1653, 0.0129], ["N", 0.8349, 0.5037, 0.0133], ["N", 0.997, 0.831, 0.0127], ["N", 0.0016, 0.3377, 0.014], ["Ga", 0.1667, 0.6671, 0.0551], ["Ga", 0.3319, 0.9991, 0.0554], ["Ga", 0.1693, 0.1689, 0.0563], ["Ga", 0.3328, 0.5003, 0.056], ["Ga", 0.4996, 0.833, 0.0561], ["Ga", 0.5003, 0.3339, 0.0558], ["Ga", 0.6663, 0.6666, 0.0553], ["Ga", 0.8321, 0.0014, 0.0566], ["Ga", 0.6665, 0.1662, 0.0553], ["Ga", 0.8342, 0.5007, 0.0553], ["Ga", 0.9999, 0.8307, 0.0558], ["Ga", 0.0002, 0.3344, 0.0555], ["N", 0.0, 0.5, 0.0698], ["N", 0.1667, 0.8333, 0.0698], ["N", 0.0, 0.0, 0.0698], ["N", 0.1667, 0.3333, 0.0698], ["N", 0.3333, 0.6667, 0.0698], ["N", 0.3333, 0.1667, 0.0698], ["N", 0.5, 0.5, 0.0698], ["N", 0.6667, 0.8333, 0.0698], ["N", 0.5, 0.0, 0.0698], ["N", 0.6667, 0.3333, 0.0698], ["N", 0.8333, 0.6667, 0.0698], ["N", 0.8333, 0.1667, 0.0698], ["Ga", 0.0, 0.5, 0.1119], ["Ga", 0.1667, 0.8333, 0.1119], ["Ga", 0.0, 0.0, 0.1119], ["Ga", 0.1667, 0.3333, 0.1119], ["Ga", 0.3333, 0.6667, 0.1119], ["Ga", 0.3333, 0.1667, 0.1119], ["Ga", 0.5, 0.5, 0.1119], ["Ga", 0.6667, 0.8333, 0.1119], ["Ga", 0.5, 0.0, 0.1119], ["Ga", 0.6667, 0.3333, 0.1119], ["Ga", 0.8333, 0.6667, 0.1119], ["Ga", 0.8333, 0.1667, 0.1119], ["N", 0.1667, 0.6667, 0.1257], ["N", 0.3333, 1.0, 0.1257], ["N", 0.1667, 0.1667, 0.1257], ["N", 0.3333, 0.5, 0.1257], ["N", 0.5, 0.8333, 0.1257], ["N", 0.5, 0.3333, 0.1257], ["N", 0.6667, 0.6667, 0.1257], ["N", 0.8333, 1.0, 0.1257], ["N", 0.6667, 0.1667, 0.1257], ["N", 0.8333, 0.5, 0.1257], ["N", 0.0, 0.8333, 0.1257], ["N", 1.0, 0.3333, 0.1257], ["Ga", 0.1667, 0.6667, 0.1679], ["Ga", 0.3333, 1.0, 0.1679], ["Ga", 0.1667, 0.1667, 0.1679], ["Ga", 0.3333, 0.5, 0.1679], ["Ga", 0.5, 0.8333, 0.1679], ["Ga", 0.5, 0.3333, 0.1679], ["Ga", 0.6667, 0.6667, 0.1679], ["Ga", 0.8333, 1.0, 0.1679], ["Ga", 0.6667, 0.1667, 0.1679], ["Ga", 0.8333, 0.5, 0.1679], ["Ga", 0.0, 0.8333, 0.1679], ["Ga", 1.0, 0.3333, 0.1679], ["N", 0.0, 0.5, 0.1817], ["N", 0.1667, 0.8333, 0.1817], ["N", 0.0, 0.0, 0.1817], ["N", 0.1667, 0.3333, 0.1817], ["N", 0.3333, 0.6667, 0.1817], ["N", 0.3333, 0.1667, 0.1817], ["N", 0.5, 0.5, 0.1817], ["N", 0.6667, 0.8333, 0.1817], ["N", 0.5, 0.0, 0.1817], ["N", 0.6667, 0.3333, 0.1817], ["N", 0.8333, 0.6667, 0.1817], ["N", 0.8333, 0.1667, 0.1817], ["Ga", 0.0, 0.5, 0.2239], ["Ga", 0.1667, 0.8333, 0.2239], ["Ga", 0.0, 0.0, 0.2239], ["Ga", 0.1667, 0.3333, 0.2239], ["Ga", 0.3333, 0.6667, 0.2239], ["Ga", 0.3333, 0.1667, 0.2239], ["Ga", 0.5, 0.5, 0.2239], ["Ga", 0.6667, 0.8333, 0.2239], ["Ga", 0.5, 0.0, 0.2239], ["Ga", 0.6667, 0.3333, 0.2239], ["Ga", 0.8333, 0.6667, 0.2239], ["Ga", 0.8333, 0.1667, 0.2239], ["N", 0.1667, 0.6667, 0.2377], ["N", 0.3333, 1.0, 0.2377], ["N", 0.1667, 0.1667, 0.2377], ["N", 0.3333, 0.5, 0.2377], ["N", 0.5, 0.8333, 0.2377], ["N", 0.5, 0.3333, 0.2377], ["N", 0.6667, 0.6667, 0.2377], ["N", 0.8333, 1.0, 0.2377], ["N", 0.6667, 0.1667, 0.2377], ["N", 0.8333, 0.5, 0.2377], ["N", 0.0, 0.8333, 0.2377], ["N", 1.0, 0.3333, 0.2377], ["H", 0.3333, 1.0, 0.2596], ["H", 0.1667, 0.1667, 0.2596], ["H", 0.3333, 0.5, 0.2596], ["H", 0.5, 0.8333, 0.2596], ["H", 0.6667, 0.6667, 0.2596], ["H", 0.6667, 0.1667, 0.2596], ["H", 0.8333, 0.5, 0.2596], ["H", 0.0, 0.8333, 0.2596], ["H", 1.0, 0.3333, 0.2596], ["O", 0.9094, 0.358, 0.8192], ["O", 0.8479, 0.197, 0.9589], ["O", 0.4594, 0.2621, 0.728], ["Y", 0.2732, 0.1731, 0.8033], ["Ge", 0.6963, 0.9953, 0.866], ["Y", 0.2578, 0.2611, 0.9253], ["O", 0.9858, 0.2073, 0.714], ["O", 0.9745, 0.1494, 0.7696], ["Y", 0.6937, 0.3442, 0.7309], ["O", 0.6843, 0.3261, 0.6432], ["O", 0.011, 0.7077, 0.7318], ["O", 0.6609, 0.915, 0.7582], ["Ge", 0.8533, 0.6965, 0.7408], ["Ge", 0.8523, 0.4182, 0.7893], ["O", 0.8731, 0.0567, 0.8586], ["O", 0.538, 0.1401, 0.9182], ["O", 0.8206, 0.6343, 0.6486], ["Y", 0.5283, 0.9203, 0.728], ["O", 0.1507, 0.8033, 0.7983], ["O", 0.3594, 0.1713, 0.9585], ["O", 0.6364, 0.1176, 0.8631], ["O", 0.2573, 0.0788, 0.8978], ["O", 0.1983, 0.7404, 0.6936], ["O", 0.2431, 0.2383, 0.7533], ["Y", 0.3989, 0.6644, 0.8783], ["O", 0.8434, 0.7777, 0.7077], ["O", 0.6944, 0.881, 0.9621], ["Ge", 0.5263, 0.2696, 0.9397], ["Ge", 0.7712, 0.472, 0.6663], ["Ge", 0.3168, 0.5098, 0.8202], ["O", 0.501, 0.5254, 0.6457], ["O", 0.04, 0.0088, 0.6484], ["O", 0.3061, 0.0219, 0.7015], ["Y", 0.3144, 0.9439, 0.9261], ["O", 0.3439, 0.6684, 0.9611], ["O", 0.2654, 0.4759, 0.9142], ["Y", 0.611, 0.5134, 0.8228], ["Y", 0.8601, 0.9726, 0.7345], ["Ge", 0.1825, 0.1724, 0.6576], ["O", 0.1926, 0.3334, 0.8145], ["O", 0.0596, 0.1835, 0.906], ["O", 0.155, 0.313, 0.9609], ["Y", 0.6059, 0.8268, 0.8024], ["Y", 0.949, 0.8007, 0.8114], ["Ge", 0.1705, 0.6518, 0.6608], ["O", 0.7289, 0.0483, 0.8128], ["O", 0.4343, 0.5979, 0.7911], ["O", 0.1565, 0.5033, 0.6882], ["O", 0.4597, 0.4793, 0.9607], ["O", 0.7012, 0.9481, 0.9027], ["O", 0.3298, 0.1764, 0.6414], ["O", 0.1456, 0.8254, 0.9568], ["Y", 0.9702, 0.6504, 0.9315], ["Y", 0.4793, 0.1893, 0.6771], ["O", 0.4639, 0.3629, 0.7933], ["O", 0.4668, 0.9711, 0.9618], ["Y", 0.1271, 0.5916, 0.7311], ["O", 0.3185, 0.6539, 0.6448], ["O", 0.6222, 0.13, 0.7034], ["O", 0.067, 0.0296, 0.8267], ["O", 0.6308, 0.4333, 0.6891], ["Y", 0.6611, 0.0409, 0.9391], ["Y", 0.2536, 0.8259, 0.8432], ["O", 0.091, 0.0138, 0.7231], ["Y", 0.3334, 0.4785, 0.676], ["Y", 0.0352, 0.0098, 0.8792], ["Y", 0.9663, 0.3209, 0.6758], ["Ge", 0.3952, 0.5713, 0.9409], ["O", 0.4905, 0.3503, 0.9112], ["O", 0.7321, 0.739, 0.82], ["O", 0.6738, 0.8361, 0.6438], ["O", 0.5269, 0.6686, 0.9155], ["Y", 0.5949, 0.1336, 0.8151], ["Y", 0.9553, 0.1703, 0.8171], ["O", 0.4314, 0.5157, 0.8481], ["O", 0.4812, 0.5853, 0.7093], ["O", 0.1531, 0.308, 0.6438], ["O", 0.9278, 0.4457, 0.7553], ["Y", 0.0841, 0.8561, 0.6916], ["O", 0.0169, 0.5056, 0.6433], ["O", 0.3157, 0.8141, 0.8893], ["O", 0.1469, 0.7918, 0.6445], ["O", 0.8185, 0.6724, 0.9583], ["O", 0.8434, 0.1675, 0.6434], ["O", 0.839, 0.5547, 0.8062], ["O", 0.6982, 0.5399, 0.7474], ["O", 0.2057, 0.447, 0.7462], ["Y", 0.4955, 0.2088, 0.8752], ["O", 0.3142, 0.7892, 0.7484], ["O", 0.6715, 0.8934, 0.7006], ["O", 0.5589, 0.8379, 0.8514], ["O", 0.931, 0.8183, 0.9054], ["O", 0.2589, 0.6187, 0.8373], ["Ge", 0.2773, 0.1169, 0.7304], ["O", 0.8791, 0.8241, 0.7662], ["Y", 0.6602, 0.6911, 0.6787], ["Y", 0.0216, 0.3561, 0.9298], ["Ge", 0.2951, 0.8834, 0.7764], ["O", 0.9529, 0.4838, 0.8998], ["O", 0.2633, 0.2538, 0.6896], ["Y", 0.7452, 0.7824, 0.9279], ["O", 0.4942, 0.0268, 0.6448], ["O", 0.3058, 0.0432, 0.7654], ["O", 0.3829, 0.0978, 0.8347], ["O", 0.8682, 0.44, 0.6929], ["O", 0.4351, 0.9175, 0.8001], ["O", 0.0083, 0.5103, 0.9593], ["O", 0.6654, 0.3921, 0.8527], ["Ge", 0.0979, 0.2671, 0.745], ["Y", 0.9006, 0.4999, 0.8552], ["O", 0.6837, 0.2811, 0.7789], ["Y", 0.4452, 0.459, 0.7513], ["Y", 0.6599, 0.0074, 0.6639], ["O", 0.0305, 0.73, 0.8506], ["O", 0.671, 0.349, 0.961]]}, "definitions": "The barrier for holes is the channel's valence edge less the insulator's, and that for electrons is the insulator's conduction edge less the channel's. By our own rule, the glass's valence edge passes over one filled level for every 20 anions, which in oxides usually puts it 0.2 to 0.7 eV under the highest, and with nitrogen can put it further. Its conduction edge passes over up to as many empty levels that are spread over fewer than ten atoms.", "run_times": ["r²SCAN and HSE06 on the channel's crystal (4 atoms): 11 s on 16 vCPUs (Intel Xeon).", "melt, quench and vibrations of the glass with PET-MAD, 6 runs (106 atoms): 1,936 to 2,156 s each on 4 vCPUs (AMD EPYC).", "r²SCAN relaxation of the glass in the DFT code, 6 runs (106 atoms): 194 to 884 s each on 16 vCPUs (Intel Xeon).", "levels of the glass in the DFT code, once with HSE06 and twice with dielectric-dependent PBE0, 6 runs (106 atoms): 244 to 779 s each on 16 vCPUs (AMD EPYC, Intel Xeon).", "melt and quench of the insulator on the channel with PET-MAD, 10 runs (283 atoms): 677 to 1,886 s each on 16 vCPUs (AMD EPYC, Intel Xeon).", "r²SCAN relaxation of the stack in the DFT code, 10 runs (373 atoms): 319 to 857 s each on 16 vCPUs (AMD EPYC, Intel Xeon)."]}